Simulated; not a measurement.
{"formula": "YCoZn11", "space_group": "C2/m", "property": "orbital make-up of the electronic states", "method": {"name": "r²SCAN, with Löwdin's projections of the states", "program": "our DFT code", "known_error": "In our tests on 61 crystals, our DFT code and VASP agreed within 0.05 eV on a centre and 1 point on a share nine times in ten, but another choice of orbitals often changes a share by 10 to 60% of itself, and typically moves a centre by 0.1 eV, or by 0.3 for an early metal's d and 0.7 for a metal's p."}, "notes": ["Our DFT code projects the states on free atoms' orbitals, made orthogonal by Löwdin's method, and our own script averages over energy, so counts and shares are approximate.", "A shell's centre is the mean energy of the middle 80% of its filled states, over all its element's atoms, and its marks are the means around their 10% and 90% points. Its count includes its share of the bonds, so a formally empty shell has one too.", "In our tests against measurement (in arXiv:1505.05245 and arXiv:2007.11150), r²SCAN put the d states of Zn and Cd 1.6 to 3.2 eV too high.", "Energies are from the Fermi level, and states are counted down to −12 eV, or −17 for Y 4d and Zn 3d. A shell may have gaps between its marks, so its centre is a mean and needn't be a level. Weight in a distant band can pull a mark far out, and the centre too.", "Densities of states are of both spins, and are converged to about 5%, except beside narrow peaks and in dips. Those at the Fermi level are averaged over about 0.1 eV, so beside a steep edge they take in its tail.", "The d shell of Y is wide enough to take in part of the neighbours' states, so its weight in the filled states and at the Fermi level can be too high.", "The remaining notes are on the crystal's structure and ground state.", "r²SCAN puts the magnetic metals Cr, Fe and Co too low in energy beside many of their compounds, so one that has been made can seem unstable, most of all where that element is among its competing phases.", "r²SCAN can give a metal moments that are too large, or that the real one lacks, and can choose the wrong order."], "caution": "Some of these results are doubtful; see the notes after them.", "values": {"filled_shells": {"Y 4d": {"electrons_per_atom": 3.0, "centre_eV": -2.23, "lower_mark_eV": -6.8, "upper_mark_eV": -0.4}, "Co 3d": {"electrons_per_atom": 8.1, "centre_eV": -1.95, "lower_mark_eV": -3.5, "upper_mark_eV": -0.6}, "Zn 3d": {"electrons_per_atom": 10.0, "centre_eV": -7.72, "lower_mark_eV": -8.4, "upper_mark_eV": -7.1}}, "states_at_the_fermi_level_per_eV_per_atom": 0.36, "mean_states_per_eV_per_atom_in_ranges_from_the_fermi_level": {"−1.5 to 0 eV": 0.45, "−0.3 to 0 eV": 0.36, "0 to 0.3 eV": 0.36, "0 to 1.5 eV": 0.28}, "shares_at_the_fermi_level_percent": {"Co 3d": 28, "Y 4d": 17, "Zn 3d": 2, "the rest": 53}, "states_at_the_fermi_level_per_eV_per_atom_of_its_element": {"Y 4d": 0.81, "Co 3d": 1.3, "Zn 3d": 0.009}}, "structure": {"cell": {"a": 5.016, "b": 12.417, "c": 6.653, "beta": 111.97}, "sites": [["Y", "2a", 0, 0, 0], ["Co", "2c", 0, 0, 0.5], ["Zn", "2d", 0, 0.5, 0.5], ["Zn", "4e", 0.25, 0.25, 0], ["Zn", "8j", 0.1184, 0.3915, 0.2225], ["Zn", "8j", 0.1626, 0.1735, 0.3578]], "relaxed_in": "r²SCAN", "starting_structure": "a calculated one from the Alexandria database"}, "ground_state": {"method": "r²SCAN", "program": "our DFT code", "energy_above_hull_meV_per_atom": 31, "magnetic_order": "antiferromagnetic"}, "notes_on_the_results": {"notes": ["Within 1.5 eV of the Fermi level the density of states, per eV and atom and averaged over about 0.1 eV, is highest (0.59) at −1.10 eV. Within 1.5 eV of the Fermi level it is lowest (0.20) at the upper end of that range.", "The rest of the states lies in shells that aren't named, such as most elements' outer s, or in no orbital, as between the atoms. At the Fermi level it is so large that the named shells are a poor description. Most metals' empty p shells aren't projected on, so their neighbours' counts and shares take in part of that weight."]}, "run_times": {"this_property": ["Our DFT code, r²SCAN single point with density of states (26 atoms, 144 k-points, 924-point k-mesh for the density of states, spin-polarised): 5.8 min on 16 vCPUs (AMD EPYC)."]}}